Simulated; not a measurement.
{"formula": "Mg4Au5Ge", "space_group": "P4/mmm", "property": "Bader charges", "method": {"name": "r²SCAN, with Bader's analysis of the density", "program": "our DFT code", "known_error": "In our tests on over 100 crystals, our DFT code's and VASP's mean charges of an element differed by 0.01 e in the median, and by about 0.3 e at most, in perchlorates, where our DFT code's match a calculation with all the electrons."}, "notes": ["Sites are numbered by element in the order of the structure's list, and are given only where an element's atoms differ by 0.05 e or more.", "A Bader charge is not an oxidation state: in a salt it's usually smaller, and in an alloy it also counts how the atoms share the space.", "Our own script averages the atoms' charges, and gives any maximum of the density on a bond between two like atoms of a non-metal or metalloid to those atoms.", "Electrons between the atoms, as in an electride, count as an atom's unless the density has a maximum there.", "The values leave out spin–orbit coupling."], "values": {"mean_charges_e": {"Mg": 1.62, "Au": -1.36, "Ge": 0.28}, "charges_of_unlike_sites_e": {"Au1": -1.62, "Au2": -1.59, "Au3": -0.99}, "mean_basin_volumes_Å3": {"Mg": 5.7, "Au": 27.4, "Ge": 16.4}}, "structure": {"cell": {"a": 3.34, "c": 15.803}, "sites": [["Mg", "2g", 0, 0, 0.1002], ["Mg", "2g", 0, 0, 0.3013], ["Au", "1c", 0.5, 0.5, 0], ["Au", "2h", 0.5, 0.5, 0.201], ["Au", "2h", 0.5, 0.5, 0.3977], ["Ge", "1b", 0, 0, 0.5]], "relaxed_in": "r²SCAN", "starting_structure": "a calculated one from the Alexandria database"}, "ground_state": {"method": "r²SCAN", "program": "our DFT code", "energy_above_hull_meV_per_atom": 70, "magnetic_order": "none"}, "run_times": {"this_property": ["Our DFT code, r²SCAN single point with Bader charges (10 atoms, 484 k-points): 22 s on 4 vCPUs (AMD EPYC)."]}}